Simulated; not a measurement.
{"formula": "IrPtAl2", "space_group": "P4/mmm", "property": "optical response and colour of a metal", "method": {"name": "r²SCAN", "program": "dft", "known_error": "In our tests on 21 metals, its reflectance near 633 nm missed the measured one by 4 percentage points in the median, but by 19 to 28 in copper, TiN and AuAl₂, and in an earlier test by 38 in VN."}, "notes": ["The spectrum is that of independent particles, without local fields or spin–orbit coupling. The free electrons' damping isn't calculated, but taken as 0.1 eV. The transitions between bands are smeared by 0.1 eV, and their lifetimes, which would smooth peaks and dips, are left out.", "A reflectance is a flat surface's at normal incidence, and the colour is that of its mirror reflection in daylight. They and ε are means over polarisations. The film is free-standing and has that mean ε, and the sunlight is AM1.5G. The sphere is far smaller than the wavelength, and a value for a range is a mean over photon energy.", "These are the figures of the magnetic order that is given, and can change much with that order. The plasma energy and colour can be far off if the moments are false.", "The lowest plasmon is taken as the first energy at which ε₁ rises through zero with an ε₂ under 2, or under 5 if that zero is sharp. The strongest peak of energy loss can lie far higher. Over 8 eV ε₁ often grazes zero, so the plasmon can be many eV wide, and another zero could have counted. Its energy hasn't been tested against measurement."], "caution": "The crystal's structure or ground state is in some doubt; see the notes after the results.", "structure": {"cell": {"a": 3.107, "c": 5.771}, "sites": [["Pt", "1a", 0, 0, 0], ["Ir", "1b", 0, 0, 0.5], ["Al", "2h", 0.5, 0.5, 0.2531]], "relaxed_in": "r²SCAN", "starting_structure": "a guess, made by putting other elements into a structure that a learned potential had relaxed, and scaling its cell"}, "values": {"unscreened_plasma_energy_of_free_electrons_eV": 6.18, "least_unscreened_plasma_energy_over_polarisations_eV": 3.96, "polarisation_of_plasmon_and_onset": "across c", "lowest_plasmon_eV": 20.89, "interband_onset_eV": null, "reflectance_percent": {"450 nm": 42, "550 nm": 48, "633 nm": 52, "650 nm": 54}, "permittivity_at_633_nm": {"ε1": -3.4, "ε2": 11}, "interband_ε2": {"0.5 eV": 41, "0.75 eV": 33, "1 eV": 28, "1.25 eV": 17, "1.5 eV": 11, "2 eV": 11, "3 eV": 8.2, "5 eV": 7.2}, "plasmonic_quality_−ε1/ε2_at_633_nm": 0.31, "colour_CIELAB": {"L*": 75, "a*": 2, "b*": 8, "C*": 8}, "sunlight_absorbed_by_an_opaque_piece_percent": 38, "daylight_through_a_10_nm_film_percent": 40, "width_of_hyperbolic_range_eV": 0.0, "absorption_of_a_small_sphere_in_water_um2_per_um3": {"400 to 700 nm": 22, "700 to 1350 nm": 5.9}, "mean_interband_ε2_from_800_to_2500_nm": 25}, "ground_state": {"method": "r²SCAN", "program": "dft", "energy_above_hull_meV_per_atom": 89, "magnetic_order": "antiferromagnetic", "kind_of_order_is_decided_in_this_method": false}, "notes_on_the_results": {"notes": ["The free electrons' plasma energy is 6.18 eV (7.0 across c and 4.0 along c). The plasmon is given for light polarised across c, where the crystal conducts best. That polarisation's ε₁ first rises through zero at 3.12 eV, but with an ε₂ of 8.1 that is too damped to count as a plasmon. The lowest zero that is sharp, or has little loss, is the plasmon at 20.89 eV.", "Up to 8 eV, the mean ε₂ of the transitions between bands has a local peak of 11 at 3.6 eV. For light polarised across c, the ε₂ of the transitions between bands is already over 1 at 0.3 eV, the lowest energy that is looked at, so no onset is given. A clear window, in which it stays under 1 just above the plasmon, is looked for only where the plasmon lies under 5 eV.", "At 633 nm, by axis, ε is −6.8 + 11i across c and 3.4 + 10i along c. Depending on the polarisation, it reflects 60% across c and 37% along c, a contrast of 22 points by the unrounded values.", "The absorption of a small sphere of it in water has no strong, clear peak between 0.5 and 5 eV, but rises to 48 μm² per μm³ by 5 eV. The sphere's plasmon needs ε₁ near −3.5 and a small ε₂.", "From 1.58 eV to 3.12 eV, ε₁ is negative for one polarisation and positive for another, and that is the widest of several such stretches. But to count as hyperbolic it has to be larger in size than ε₂ in both, and no such range is 0.05 eV wide. Within that stretch it comes nearest at 2.26 eV, where ε is −4.9 + 10i across c and 4.2 + 8.3i along c.", "The remaining notes are on the crystal's structure and ground state.", "The magnetic order is undecided, since the lowest states are too close to rank with confidence. DFT often gives a metal weak moments that the real one lacks, so this one's may not be real."]}, "run_times": {"this_property": ["r²SCAN single point with independent-particle optics (8 atoms, 1,800 k-points, 900-point k-mesh for the optics, 98 bands, k·p interpolation between the k-points, spin-polarised): 55 s on 16 vCPUs (AMD EPYC)."]}}